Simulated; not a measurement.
{"material": "amorphous B₂Ti₂O₇ on GaN", "family": "amorphous insulators on GaN and silicon carbide", "design": {"channel": "GaN", "host": "B", "guest": "Ti", "share": 0.5, "nitrogen": 0}, "what": "one cell of amorphous B₂Ti₂O₇", "formula": "Ti20B20O70", "method": "Quenched from the melt with the learned potential PET-MAD, which also gave the vibrations, and relaxed with its cell in r²SCAN (our DFT code). The gap with vibrations is from one snapshot, so its difference from the gap at rest is noisy. A gap is at Γ. It passes over one filled level for every 20 anions, and up to as many empty ones that are spread over fewer than ten atoms. The optical permittivity is from r²SCAN in VASP.", "check_against_measurements": {"summary": "Barriers for holes were compared with 18 photoemission values from three groups, mostly of simple oxides on GaN. A change of insulator within one group's values was 0.63 eV off, against 1.03 eV for predicting no change, but among the metal oxides alone it was hardly better than predicting no change. Barriers for electrons failed the same check (1.6 eV off, no better than no change), and oxynitrides, the interface's own dipole and the other properties are unchecked.", "properties": {"barrier for holes": {"bar": "missed, with an error in a change of 0.63 eV, where 0.5 was allowed and predicting no change gives 1.03", "least_change_taken_as_resolved": "0.65 eV"}}, "failed": {"barrier for electrons": "an error in a change of 1.63 eV, against a bar of 0.50 and 1.60 for predicting no change"}}, "known_limit": "Against 12 measured cases on GaN and SiC, ten of this method's conduction edges were within about 0.8 eV, as often high as low. MgO's was about 3 eV too low, and that of an oxide of Al and Ti 1.5 eV too high. So a change in the barrier for electrons between insulators was no better than predicting none.", "caveats": ["By our own rule, a cell is partly crystallised if its cations' strongest Bragg peak is over half a perfect crystal's. Glassy ones have 0.15 to 0.4 of it, and some lie between.", "The hybrid's gaps of these glasses can miss those of real films by about 2 eV either way. Silica's is 9.9 eV against a measured 8.9 (Afanas'ev and Stesmans, 2000), and MgO's barriers on GaN are 2.3 eV for holes and 0.1 for electrons, against a measured 1.2 and 2.8 (Supardan and colleagues, 2019)."], "quench_ps": 14.1, "partly_crystallised": false, "density_g_cm3": 2.16, "optical_permittivity_zz": 2.923, "gap_ev": {"r2scan": 3.843, "hse06": 5.107, "dielectric_dependent_pbe0": 6.831, "dielectric_dependent_pbe0_with_vibrations": 6.569}, "cations": {"B": {"anions_around": 3.0, "median_bond_angstrom": 1.367}, "Ti": {"anions_around": 4.6, "median_bond_angstrom": 1.825}}, "largest_force_left_ev_angstrom": 0.056, "structure_from_learned_potential": {"lattice_angstrom": [[11.943, 0.0, 0.0], [0.0, 11.943, 0.0], [0.0, 0.0, 11.943]], "sites_fractional": [["B", 0.3505, 0.2282, 0.1086], ["O", 0.5315, 0.9404, 0.0657], ["O", 0.1714, 0.6912, 0.8833], ["Ti", 0.2582, 0.8156, 0.1623], ["O", 0.7164, 0.8064, 0.2135], ["Ti", 0.0683, 0.9383, 0.5194], ["O", 0.3681, 0.3321, 0.0612], ["O", 0.319, 0.3937, 0.7831], ["Ti", 0.8812, 0.9657, 0.9507], ["O", 0.4993, 0.4109, 0.8756], ["O", 0.442, 0.528, 0.1652], ["O", 0.9766, 0.8379, 0.593], ["O", 0.9541, 0.0042, 0.4415], ["Ti", 0.2184, 0.6739, 0.5986], ["O", 0.5887, 0.9733, 0.5868], ["B", 0.1736, 0.0627, 0.7076], ["O", 0.9458, 0.0651, 0.0956], ["Ti", 0.2819, 0.2877, 0.6646], ["O", 0.1229, 0.463, 0.9064], ["O", 0.5053, 0.068, 0.7278], ["Ti", 0.5251, 0.0897, 0.0337], ["O", 0.2479, 0.1834, 0.1285], ["O", 0.5698, 0.5734, 0.5916], ["Ti", 0.4417, 0.4628, 0.0306], ["O", 0.0416, 0.9106, 0.9335], ["B", 0.7814, 0.8871, 0.1678], ["O", 0.1902, 0.8267, 0.5457], ["B", 0.0891, 0.3385, 0.5063], ["O", 0.1728, 0.9602, 0.3915], ["Ti", 0.2366, 0.5531, 0.8536], ["O", 0.4, 0.9684, 0.4119], ["O", 0.2896, 0.774, 0.306], ["Ti", 0.0907, 0.1718, 0.0849], ["B", 0.6576, 0.7247, 0.1572], ["Ti", 0.2978, 0.8554, 0.4325], ["O", 0.8866, 0.6965, 0.6998], ["B", 0.4235, 0.3559, 0.812], ["B", 0.6373, 0.9214, 0.4962], ["O", 0.8148, 0.188, 0.5066], ["O", 0.2833, 0.6033, 0.7147], ["O", 0.7117, 0.2171, 0.775], ["O", 0.082, 0.1465, 0.2415], ["B", 0.0546, 0.4097, 0.9805], ["O", 0.5009, 0.6158, 0.3747], ["O", 0.8572, 0.2825, 0.0426], ["Ti", 0.8285, 0.0684, 0.3988], ["B", 0.8951, 0.2653, 0.5411], ["O", 0.8582, 0.3325, 0.6253], ["O", 0.9545, 0.4556, 0.0129], ["O", 0.7588, 0.3855, 0.8928], ["B", 0.4682, 0.1466, 0.7997], ["B", 0.8633, 0.3965, 0.0529], ["O", 0.2472, 0.1496, 0.7185], ["B", 0.1137, 0.9981, 0.8957], ["O", 0.4469, 0.12, 0.9074], ["O", 0.8406, 0.9595, 0.2351], ["B", 0.4928, 0.8339, 0.0794], ["O", 0.1533, 0.3327, 0.6024], ["O", 0.9338, 0.695, 0.9438], ["O", 0.1302, 0.7513, 0.1062], ["O", 0.6515, 0.431, 0.7066], ["Ti", 0.7118, 0.2815, 0.6454], ["Ti", 0.2023, 0.0692, 0.277], ["O", 0.5964, 0.1783, 0.5872], ["O", 0.79, 0.9005, 0.0552], ["O", 0.5633, 0.7453, 0.0978], ["O", 0.5047, 0.1373, 0.3993], ["O", 0.4438, 0.1644, 0.1355], ["Ti", 0.5071, 0.2742, 0.4679], ["B", 0.2021, 0.4859, 0.4156], ["O", 0.3765, 0.7424, 0.5277], ["O", 0.3813, 0.8086, 0.0741], ["O", 0.121, 0.4042, 0.4197], ["O", 0.2798, 0.4817, 0.3337], ["O", 0.4478, 0.2545, 0.7602], ["Ti", 0.4286, 0.4986, 0.3097], ["O", 0.8231, 0.8725, 0.8433], ["B", 0.5662, 0.0748, 0.6303], ["B", 0.4066, 0.081, 0.3868], ["O", 0.3456, 0.5525, 0.9575], ["B", 0.9802, 0.7375, 0.6463], ["O", 0.6105, 0.8103, 0.4815], ["B", 0.6102, 0.4693, 0.6052], ["O", 0.0748, 0.6742, 0.6509], ["O", 0.1577, 0.9849, 0.7916], ["O", 0.2036, 0.5711, 0.4904], ["O", 0.6099, 0.4981, 0.0263], ["Ti", 0.0701, 0.7535, 0.968], ["O", 0.0848, 0.3087, 0.0272], ["O", 0.1268, 0.0889, 0.9588], ["Ti", 0.5189, 0.6907, 0.5018], ["O", 0.3143, 0.1399, 0.3536], ["O", 0.9972, 0.272, 0.4924], ["O", 0.8582, 0.1451, 0.2659], ["O", 0.4906, 0.3659, 0.3477], ["Ti", 0.7704, 0.2221, 0.9287], ["O", 0.7097, 0.6227, 0.8529], ["O", 0.6187, 0.382, 0.5285], ["B", 0.6963, 0.5241, 0.1017], ["O", 0.6968, 0.6181, 0.166], ["O", 0.1153, 0.0498, 0.6113], ["B", 0.8857, 0.0621, 0.1925], ["O", 0.657, 0.159, 0.0077], ["O", 0.2304, 0.9613, 0.1707], ["O", 0.7853, 0.4557, 0.1131], ["Ti", 0.6561, 0.4809, 0.8649], ["O", 0.7105, 0.9769, 0.4301], ["O", 0.8585, 0.1, 0.8924], ["Ti", 0.8281, 0.7203, 0.8356], ["O", 0.3793, 0.2938, 0.5475]]}, "structure_after_r2scan": {"lattice_angstrom": [[12.393, -0.605, 0.335], [-0.605, 11.462, 0.589], [0.335, 0.589, 12.483]], "sites_fractional": [["B", 0.3479, 0.2124, 0.0853], ["O", 0.4966, 0.909, 0.0422], ["O", 0.1758, 0.7102, 0.919], ["Ti", 0.242, 0.7787, 0.1875], ["O", 0.6615, 0.8033, 0.1862], ["Ti", 0.0855, 0.9273, 0.522], ["O", 0.374, 0.3247, 0.04], ["O", 0.3433, 0.3729, 0.781], ["Ti", 0.8884, 0.9718, 0.9564], ["O", 0.5055, 0.4268, 0.8664], ["O", 0.44, 0.5005, 0.1625], ["O", 0.0002, 0.7964, 0.5814], ["O", 0.9789, 0.0034, 0.4577], ["Ti", 0.2408, 0.6636, 0.6079], ["O", 0.5845, 0.9828, 0.5752], ["B", 0.177, 0.0467, 0.7154], ["O", 0.9352, 0.0595, 0.0934], ["Ti", 0.2779, 0.292, 0.6752], ["O", 0.1331, 0.4627, 0.926], ["O", 0.5053, 0.0658, 0.7173], ["Ti", 0.5007, 0.0665, 0.0078], ["O", 0.2432, 0.1669, 0.1113], ["O", 0.5668, 0.6149, 0.5831], ["Ti", 0.4469, 0.4698, 0.0239], ["O", 0.0466, 0.9101, 0.9742], ["B", 0.7387, 0.8894, 0.144], ["O", 0.2111, 0.82, 0.5536], ["B", 0.0862, 0.372, 0.5652], ["O", 0.1787, 0.9497, 0.3911], ["Ti", 0.2392, 0.582, 0.8814], ["O", 0.3939, 0.9715, 0.3664], ["O", 0.2626, 0.7438, 0.3297], ["Ti", 0.0873, 0.1558, 0.0852], ["B", 0.6291, 0.7094, 0.1304], ["Ti", 0.298, 0.8488, 0.4245], ["O", 0.9434, 0.673, 0.7399], ["B", 0.4459, 0.3562, 0.8057], ["B", 0.6498, 0.9505, 0.4924], ["O", 0.8992, 0.2297, 0.4681], ["O", 0.2846, 0.6278, 0.7416], ["O", 0.7119, 0.2242, 0.7651], ["O", 0.0857, 0.0967, 0.2297], ["B", 0.0499, 0.4043, 0.9925], ["O", 0.5015, 0.638, 0.355], ["O", 0.8196, 0.2775, 0.0309], ["Ti", 0.8761, 0.0918, 0.4106], ["B", 0.8909, 0.312, 0.5378], ["O", 0.7922, 0.3475, 0.5653], ["O", 0.951, 0.4452, 0.9984], ["O", 0.7537, 0.394, 0.8744], ["B", 0.4769, 0.1442, 0.7857], ["B", 0.8492, 0.3936, 0.0372], ["O", 0.2561, 0.1375, 0.7211], ["B", 0.1085, 0.0019, 0.9086], ["O", 0.4334, 0.1036, 0.8858], ["O", 0.7756, 0.9749, 0.2045], ["B", 0.4657, 0.7936, 0.0735], ["O", 0.149, 0.34, 0.6484], ["O", 0.9368, 0.6859, 0.9738], ["O", 0.1127, 0.719, 0.1383], ["O", 0.6539, 0.4762, 0.7], ["Ti", 0.6745, 0.3124, 0.6537], ["Ti", 0.2141, 0.0515, 0.2581], ["O", 0.5975, 0.1949, 0.5745], ["O", 0.7793, 0.8883, 0.0399], ["O", 0.5405, 0.7118, 0.0707], ["O", 0.4694, 0.1473, 0.4276], ["O", 0.4292, 0.1408, 0.1052], ["Ti", 0.4919, 0.2887, 0.4831], ["B", 0.2313, 0.4796, 0.4488], ["O", 0.389, 0.7536, 0.5139], ["O", 0.3617, 0.7528, 0.1077], ["O", 0.1323, 0.4133, 0.4653], ["O", 0.291, 0.4811, 0.3544], ["O", 0.4941, 0.2654, 0.7564], ["Ti", 0.4324, 0.5061, 0.306], ["O", 0.8766, 0.8778, 0.8448], ["B", 0.5644, 0.081, 0.6198], ["B", 0.3951, 0.0922, 0.3691], ["O", 0.3571, 0.5649, 0.9581], ["B", 0.0128, 0.6996, 0.6503], ["O", 0.6173, 0.8465, 0.4527], ["B", 0.5961, 0.5072, 0.6104], ["O", 0.0942, 0.6298, 0.6337], ["O", 0.1396, 0.9767, 0.8086], ["O", 0.2681, 0.5434, 0.5291], ["O", 0.6109, 0.4896, 0.0141], ["Ti", 0.0676, 0.748, 0.0043], ["O", 0.0665, 0.3056, 0.059], ["O", 0.1146, 0.1075, 0.9471], ["Ti", 0.5219, 0.7146, 0.474], ["O", 0.3186, 0.1494, 0.3173], ["O", 0.9775, 0.3601, 0.586], ["O", 0.8835, 0.1269, 0.2646], ["O", 0.4986, 0.3831, 0.3596], ["Ti", 0.757, 0.2184, 0.9123], ["O", 0.7301, 0.6418, 0.8566], ["O", 0.5755, 0.4111, 0.5553], ["B", 0.6933, 0.5213, 0.0808], ["O", 0.687, 0.6145, 0.1404], ["O", 0.1355, 0.0242, 0.6207], ["B", 0.8661, 0.056, 0.1847], ["O", 0.6364, 0.1363, 0.9799], ["O", 0.24, 0.9331, 0.1727], ["O", 0.7838, 0.4656, 0.0863], ["Ti", 0.662, 0.4939, 0.8561], ["O", 0.7444, 0.0157, 0.4575], ["O", 0.8512, 0.1058, 0.8943], ["Ti", 0.8662, 0.7195, 0.8506], ["O", 0.3635, 0.3022, 0.5529]]}, "run_times": ["r²SCAN and HSE06 on the channel's crystal in our DFT code (4 atoms): 11 s on 16 vCPUs (Intel Xeon).", "melt, quench and vibrations of the glass with PET-MAD, 6 runs (110 atoms): 1,914 to 2,860 s each on 4 vCPUs (AMD EPYC).", "r²SCAN relaxation of the glass in our DFT code, 6 runs (110 atoms): 242 to 987 s each on 16 vCPUs (AMD EPYC, Intel Xeon).", "levels of the glass in our DFT code, once with HSE06 and twice with dielectric-dependent PBE0, 6 runs (110 atoms): 272 to 730 s each on 16 vCPUs (AMD EPYC, Intel Xeon).", "melt and quench of the insulator on the channel with PET-MAD, 10 runs (298 atoms): 1,290 to 2,021 s each on 16 vCPUs (AMD EPYC).", "r²SCAN relaxation of the stack in our DFT code, 10 runs (388 atoms): 454 to 888 s each on 16 vCPUs (AMD EPYC)."]}